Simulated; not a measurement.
{"subject": "Diffusion of one C adatom on Ti(0001)", "series": ["Adatoms on Ti(0001), in which the adatom changes", "C adatoms on metals' close-packed faces, in which the substrate's metal changes"], "substrate": "The cell has Ti₆₄ and one adatom, in 11.60 × 11.60 Å at 60°, and is 22.2 Å high. It was cut from the hcp crystal (a = 2.901 Å in PBEsol, and r²SCAN+rVV10's c/a of 1.580), with close-packed rows along x, and its lowest 32 atoms are held. In PBEsol the slab's moments of over 0.3 μB are all parallel. The clean slab was relaxed in each semilocal method, also from one random shake, which found nothing lower by over 0.02 eV. No other reconstruction was tried, whatever the real face does.", "method": {"PBEsol": "Plane-wave PAW in the DFT code, with a cutoff of 420 eV (the middle of a smooth one), 3 × 3 k-points centred on Γ, Gaussian smearing of 0.15 eV extrapolated to zero, and a dipole correction. Spin is collinear, with a free moment. Each site and saddle is converged to 0.03 eV/Å on DFT's own forces, and each saddle's DFT curvature along its path is negative or nearly zero, unless a doubt says otherwise. Forces had an SCF tolerance of 1e-6 eV an atom, which is looser than the default. Each energy had the default, and the program's search for lower electronic states. In a magnetic slab that search keeps the order of the slab's moments.", "r²SCAN+rVV10": "Converged in the same way at its own lattice constant (+0.9%), with a cutoff of 450 eV. Its points began at PBEsol's, and it had no search of its own for other sites or paths.", "RPBE": "Converged in the same way at its own lattice constant (+2.3%), with a cutoff of 420 eV. Its points began at PBEsol's, and it had no search of its own for other sites or paths.", "search": "The learned potential PET-MAD-S v1.6.0, corrected to this case's 23 PBEsol points, proposed the structures. From 6 unlike places it found 2 sites and traced 3 paths between sites. Exchange with the surface's atoms isn't covered. Every energy here is DFT's, but which sites a saddle joins, and the stability of each point in other directions, rest on that corrected potential.", "left_out": "The energies have no zero-point or thermal part, and no spin–orbit coupling. The cell is neutral, and the surface has no defects but those named."}, "known_errors": ["Against 87 measured barriers on flat faces, mostly of metals, r²SCAN+rVV10's median error is 26% (0.08 eV), more often too high than too low, which misses our mark of 20%. Between cases that share an adatom or a substrate and differ by over 0.1 eV, it has the right order in 169 of 186 pairs, with a mean error of 47% of the mean difference. The measurements have errors too, and those of different laboratories sometimes differ severalfold. On the 67 that all three have, the median errors are 25% in r²SCAN+rVV10, 26% in PBEsol and 19% in RPBE.", "Against 26 measured adsorption energies of metal atoms, nearly all on metals, r²SCAN+rVV10's median error is 26% (0.53 eV; always guessing the measured median gives 15%), and it binds too strongly in 21. That misses our mark of 10%.", "A harder search from other starts, begun on another potential, was made for 24 random cases of this sort. It changed none of 31 barriers by over 0.03 eV, and 2 more had a value in only one of the searches. Rearranged structures are only met by chance, and it met one over 0.1 eV below the usual search's lowest in 1 of those cases. In one its lowest site was 1.6 eV (20%) higher.", "In 15 random cases on flat metals, two more layers with a finer k-mesh and more vacuum changed barriers by a mean of 0.01 eV (2% of their mean size) and at most 0.03 eV, and adsorption energies by a mean of 0.04 eV (1% or less of their mean size) and at most 0.14 eV. In 1 case the larger cell gave no barrier. In one more the two cells' lowest sites were unlike structures, 2.8 eV apart.", "In 11 random cases on flat metals, a wider cell changed barriers by a mean of 0.01 eV (3% of their mean size) and at most 0.07 eV, and adsorption energies by a mean of 0.04 eV (1% of their mean size) and at most 0.11 eV. In one more the two cells' lowest sites were unlike structures, 1.1 eV apart."], "meanings": "An adsorption energy is from the clean slab and the free atom, and is negative where the atom binds. A barrier for hopping is the highest saddle on the lowest route that was found from the adatom's lowest site to a copy of it, less that site's energy. A structure counts as rearranged, and not as a site, if an atom of the slab has left its place, or if the adatom lies over 2 Å below where it would touch the slab from above (by covalent radii).", "doubts": ["Some of these results are doubtful; see the notes after them."], "energies_eV": {"barrier for hopping, in the easiest direction": {"PBEsol": 0.607, "r²SCAN+rVV10": 0.604, "RPBE": 0.467}, "adsorption energy": {"PBEsol": -8.812, "r²SCAN+rVV10": -8.115, "RPBE": -7.664}, "adsorption energy in the rearranged structure": {"PBEsol": -9.751}}, "agreement_between_methods": ["The barrier for hopping spans 0.140 eV among these 3 methods, or 25% of their mean size.", "The adsorption energy spans 1.148 eV among these 3 methods, or 14% of their mean size.", "They agree on the sign of each energy that more than one of them gives."], "routes_in_PBEsol": {"barrier for hopping, in the easiest direction": "Routes of this height span the whole plane. On the corrected potential one of them has 3 moves, of 1.0, 1.3 and 1.3 Å, and advances by (-1.4, 2.5) Å."}, "sites_and_saddles_in_PBEsol": {"lowest site": {"place": "0.2 Å from a bridge", "nearest_neighbours_A": "2 Ti at 1.96, 1 Ti at 2.08, 1 Ti at 2.21, 1 Ti at 2.24", "height_over_the_clean_slab's_outermost_atom_A": 0.32, "most_displaced_atom_of_the_slab": "Ti, by 0.58 Å", "adatom's_Hirshfeld_moment_muB_along_the_top_layer's": 0.0, "change_in_the_work_function_eV": -0.05, "atoms_around_the_adatom_A": "C 0.00 0.00 0.00; Ti -0.72 1.82 -0.09; Ti 1.22 -1.53 -0.10; Ti -1.80 -1.03 -0.17; Ti 1.88 1.09 -0.39; Ti -0.29 -0.17 -2.21; Ti 2.45 -0.39 -2.50; Ti 0.88 2.32 -2.50; Ti -3.49 1.43 -0.40; Ti -0.50 -3.74 -0.40; Ti -1.98 2.20 -2.54; Ti 0.93 -2.82 -2.54; Ti -1.92 -2.69 -2.44; Ti -3.29 -0.32 -2.44; Ti 0.99 4.03 -0.36; Ti 3.99 -1.16 -0.37"}, "saddle of the hop": {"energy_over_the_lowest_site_eV": 0.607, "place": "0.4 Å from a bridge", "nearest_neighbours_A": "2 Ti at 1.95, 1 Ti at 2.03", "height_over_the_clean_slab's_outermost_atom_A": 0.94, "most_displaced_atom_of_the_slab": "Ti, by 0.33 Å", "adatom's_Hirshfeld_moment_muB_along_the_top_layer's": 0.0, "change_in_the_work_function_eV": 0.05, "adatom's_rough_share_of_the_motion_along_the_path": 0.42, "atoms_around_the_adatom_A": "C 0.00 0.00 0.00; Ti 0.41 -1.57 -1.07; Ti -1.16 1.14 -1.08; Ti 1.65 0.95 -0.70; Ti -2.28 -1.31 -0.76; Ti -1.05 -0.61 -3.17; Ti 1.93 -0.57 -3.09; Ti 0.47 1.96 -3.09; Ti 0.44 3.63 -0.93; Ti 3.36 -1.43 -0.93"}, "other site 1": {"energy_over_the_lowest_site_eV": 0.573, "place": "an fcc hollow (above no atom of the second layer)", "nearest_neighbours_A": "1 Ti at 1.94, 2 Ti at 1.95", "height_over_the_clean_slab's_outermost_atom_A": 1.04, "most_displaced_atom_of_the_slab": "Ti, by 0.15 Å", "adatom's_Hirshfeld_moment_muB_along_the_top_layer's": -0.01, "change_in_the_work_function_eV": 0.12, "atoms_around_the_adatom_A": "C 0.00 0.00 0.00; Ti 1.39 0.80 -1.10; Ti -0.09 -1.73 -0.89; Ti -1.55 0.79 -0.89; Ti 2.78 -1.73 -0.98; Ti -0.11 3.28 -0.98; Ti 1.37 -0.97 -3.20; Ti -0.16 1.67 -3.20; Ti -1.54 -0.89 -3.16; Ti -3.03 -1.75 -1.06"}, "rearranged structure": {"energy_over_the_lowest_site_eV": -0.939, "place": "beneath the surface", "nearest_neighbours_A": "3 Ti at 2.04, 3 Ti at 2.06", "height_over_the_clean_slab's_outermost_atom_A": -0.95, "most_displaced_atom_of_the_slab": "Ti, by 0.23 Å", "adatom's_Hirshfeld_moment_muB_along_the_top_layer's": 0.01, "change_in_the_work_function_eV": -0.03, "atoms_around_the_adatom_A": "C 0.00 0.00 0.00; Ti 1.44 0.83 1.19; Ti -1.44 0.83 1.19; Ti 0.00 -1.66 1.19; Ti -1.45 -0.84 -1.20; Ti 0.00 1.67 -1.20; Ti 1.45 -0.84 -1.20; Ti -2.94 -1.70 0.94; Ti 2.94 -1.70 0.93; Ti 0.00 3.40 0.93; Ti 0.00 -3.32 -1.20; Ti -2.87 1.66 -1.20; Ti 2.87 1.66 -1.20; Ti 0.00 -1.67 -3.57; Ti -1.45 0.84 -3.57; Ti 1.45 0.84 -3.57"}}, "clean_surface": {"work_function_eV": {"PBEsol": 4.47, "r²SCAN+rVV10": 4.04, "RPBE": 4.0}, "top_layer's_d_band_centre_from_the_Fermi_level_eV": {"PBEsol": {"Ti": 1.05}}, "largest_Hirshfeld_moment_of_an_atom_muB": {"PBEsol": 0.77, "r²SCAN+rVV10": 1.68, "RPBE": 1.19}}, "free_atom": {"moment_muB": {"PBEsol": 2.0, "r²SCAN+rVV10": 2.0, "RPBE": 2.0}}, "notes_on_the_results": {"doubts": ["The search met a structure in which the atom has gone beneath the surface, or displaced or reacted with its atoms, and which is 0.94 eV lower in PBEsol. So any barriers are those of a metastable adatom, and the barrier to that structure, which wasn't calculated, may be lower.", "In PBEsol a path between sites that is lower than the hop leads down into a rearranged structure, on the corrected potential. It wasn't counted as a hop, so the atom may well sink or react before it hops, and no rates are given.", "For the lowest site, saddle of the hop, other site 1, rearranged structure and clean slab, the program warned in PBEsol that it couldn't confirm the electronic state as the lowest."]}, "run_times": ["r²SCAN+rVV10 relaxation of a bulk metal in the DFT code (2 atoms): 12 s on 8 vCPUs (AMD EPYC).", "r²SCAN+rVV10 relaxation of a clean slab (64 atoms): 1,138 s on 16 vCPUs (AMD EPYC).", "PBEsol relaxation of a bulk metal in the DFT code (2 atoms): 9 s on 8 vCPUs (AMD EPYC).", "PBEsol relaxation of a clean slab, 2 runs (64 atoms): 132 to 874 s each on 16 vCPUs (AMD EPYC).", "search for sites and paths on the learned potential PET-MAD-S v1.6.0 (65 atoms): 310 s on 8 vCPUs (AMD EPYC).", "PBEsol single points that steer the search in the DFT code, 5 runs (65 atoms): 115 to 515 s each on 16 vCPUs (AMD EPYC, AMD EPYC 9755, Intel Xeon, Intel Xeon 6975P-C).", "search for sites and paths on the learned potential PET-MAD-S v1.6.0, corrected to the DFT points so far, 4 runs (65 atoms): 211 to 429 s each on 8 vCPUs (AMD EPYC).", "PBEsol points that settle a minimum, and its search for lower states, in the DFT code, 3 runs (65 atoms): 2,287 to 3,228 s each on 16 vCPUs (AMD EPYC, Intel Xeon).", "PBEsol points that settle a saddle, and its search for lower states, in the DFT code, 2 runs (65 atoms): 1,702 to 2,034 s each on 16 vCPUs (AMD EPYC 9755, Intel Xeon 6975P-C).", "PBEsol single point of a clean slab, with the search for lower states, in the DFT code (64 atoms): 888 s on 16 vCPUs (AMD EPYC).", "PBEsol states of a free atom in the DFT code (1 atoms): 39 s on 8 vCPUs (AMD EPYC).", "r²SCAN+rVV10 single point of a clean slab, with the search for lower states, in the DFT code (64 atoms): 332 s on 16 vCPUs (AMD EPYC).", "r²SCAN+rVV10 states of a free atom in the DFT code (1 atoms): 32 s on 8 vCPUs (AMD EPYC).", "r²SCAN+rVV10 points that settle a minimum, and its search for lower states, in the DFT code (65 atoms): 823 s on 16 vCPUs (AMD EPYC).", "r²SCAN+rVV10 points that settle a saddle, and its search for lower states, in the DFT code (65 atoms): 757 s on 16 vCPUs (AMD EPYC).", "RPBE relaxation of a bulk metal in the DFT code (2 atoms): 9 s on 8 vCPUs (AMD EPYC).", "RPBE relaxation of a clean slab, 2 runs (64 atoms): 93 to 278 s each on 16 vCPUs (AMD EPYC).", "RPBE single point of a clean slab, with the search for lower states, in the DFT code (64 atoms): 273 s on 16 vCPUs (AMD EPYC).", "RPBE states of a free atom in the DFT code (1 atoms): 84 s on 8 vCPUs (AMD EPYC 9755).", "RPBE points that settle a minimum, and its search for lower states, in the DFT code (65 atoms): 790 s on 16 vCPUs (Intel Xeon).", "RPBE points that settle a saddle, and its search for lower states, in the DFT code (65 atoms): 402 s on 16 vCPUs (AMD EPYC)."]}